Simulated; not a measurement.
{"formula": "Tl2Au4S3", "space_group": "Pmmn", "property": "spin–orbit splittings at the band edges", "method": {"name": "r²SCAN with spin–orbit coupling", "program": "dft", "known_error": "In our tests on 11 semiconductors with no atom heavier than tellurium, r²SCAN's split-off energies were typically 5% under the measured ones (in Carrier and Wei, arXiv:cond-mat/0403409), while its gaps are usually too narrow, and its spin splittings have had only one test against measurement (Sakano et al., arXiv:1205.3005)."}, "notes": ["The bands, and so the gap, were made self-consistent with spin–orbit coupling, with no atom moved.", "The crystal has an inversion, which with time reversal keeps every level twofold, so no band's spins are split.", "The remaining notes are on the crystal's structure and ground state.", "The gap in r²SCAN is typically 20 to 30% too narrow, by our tests.", "With spin–orbit coupling a gap in r²SCAN is usually too narrow, so it needn't be nearer the real one than the gap without."], "caution": "The crystal's structure or ground state is in some doubt; see the notes after the results.", "values": {"r²SCAN_gap_without_the_coupling_eV": 1.34, "r²SCAN_gap_with_the_coupling_eV": 1.08, "valence_top_at": "Γ", "conduction_bottom_at": "Γ", "valence_spin_splitting_meV": 0, "valence_spin_splitting_coefficient_α_eV_Å": 0, "conduction_spin_splitting_meV": 0, "conduction_spin_splitting_coefficient_α_eV_Å": 0}, "measured": ["Measured on Tl2Au4S3 (phase not stated): band gap 1.63 eV (direct)."], "structure": {"origin_choice": 2, "cell": {"a": 7.574, "b": 12.181, "c": 4.804}, "sites": [["Tl", "4f", 0.5257, 0.25, 0.2615], ["Au", "4c", 0, 0, 0], ["Au", "4e", 0.25, 0.0918, 0.5551], ["S", "2a", 0.25, 0.25, 0.8245], ["S", "4e", 0.25, 0.5568, 0.2487]], "relaxed_in": "r²SCAN", "starting_structure": "a measured one from the Crystallography Open Database"}, "ground_state": {"method": "r²SCAN", "program": "dft", "energy_above_hull_meV_per_atom": 0, "magnetic_order": "none"}, "notes_on_the_results": {"notes": ["Without the coupling, the conduction edge at Γ has three levels within 411 meV. With it, the second pair of levels there lies 342 meV higher than the first, and the third 562 meV higher. The closest fit to one threefold level has a split-off energy of 317 meV. That doesn't count as a value, since levels so far apart may be unrelated, and fit by chance.", "Without the coupling, the valence edge isn't a threefold level that lies clear of the other bands, so it gets no split-off energy.", "The remaining notes are on the crystal's structure and ground state.", "Its volume ends 6% larger than in the measured structure from which it began, which is beyond the usual error."]}, "run_times": {"this_property": ["r²SCAN+SOC single point with band energies (18 atoms, 24 k-points, with a search for the band edges over many further k-points): 22 s on 16 vCPUs (AMD EPYC)."]}}